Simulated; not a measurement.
{"formula": "Ba4RhAuCl2", "space_group": "P2/m", "property": "plasma frequency and Fermi velocity", "method": {"name": "r²SCAN+rVV10", "program": "The DFT code and BoltzTraP2 26.3.1", "known_error": "In our tests on 28 metals, its plasma frequencies missed the measured ones by 13% in the median and were mostly too high, most of all in the magnets Fe and FeSn, at 1.7 and 2.6 times the measured."}, "notes": ["BoltzTraP2 interpolated the bands from 215 irreducible k-points. The sums over the Fermi surface are at 300 K, without spin–orbit coupling. The plasma frequency is Drude's, unscreened. All electrons are taken to have one mean free path λ, which isn't calculated. Correlations that make electrons heavier are left out.", "These are the figures of the magnetic order that is given, and can change much with that order."], "caution": "The crystal's structure or ground state is in some doubt; see the notes after the results.", "values": {"plasma_frequency_eV": 2.55, "rms_fermi_velocity_1e5_m_per_s": 3.7, "resistivity_times_mean_free_path_1e-16_ohm_m2": 29.4, "lowest_plasma_frequency_eV": 1.07, "highest_plasma_frequency_eV": 3.05, "resistivity_times_mean_free_path_along_best_axis_1e-16_ohm_m2": 21.0, "resistivity_times_mean_free_path_along_worst_axis_1e-16_ohm_m2": 133, "spin_polarisation_of_current_percent": -9}, "structure": {"cell": {"a": 7.716, "b": 4.459, "c": 8.313, "beta": 107.85}, "sites": [["Ba", "2m", 0.2401, 0, 0.7701], ["Ba", "2n", 0.2303, 0.5, 0.2263], ["Rh", "1a", 0, 0, 0], ["Au", "1e", 0.5, 0.5, 0], ["Cl", "1f", 0, 0.5, 0.5], ["Cl", "1g", 0.5, 0, 0.5]], "relaxed_in": "r²SCAN+rVV10", "starting_structure": "a calculated one from the Alexandria database"}, "ground_state": {"method": "r²SCAN+rVV10", "program": "dft", "energy_above_hull_meV_per_atom": 42, "magnetic_order": "ferromagnetic", "kind_of_order_is_decided_in_this_method": false}, "notes_on_the_results": {"notes": ["The plasma frequency is 3.05 eV along b, 3.02 along a and 1.07 normal to the ab plane, with a root mean square of 2.55.", "The resistivity times λ is 21.0 × 10⁻¹⁶ Ω m² along b, 21.3 along a and 133 normal to the ab plane, with a harmonic mean of 29.4.", "The mean plasma frequency is 1.72 eV for the majority spin and 1.89 eV for the minority spin, which add in squares. In these sums the two spins have 0.31 and 0.31 states per eV and atom, with root-mean-square velocities of 3.55 and 3.84 × 10⁵ m/s. With one relaxation time, the current's spin polarisation is 9%, in favour of the minority spin.", "The remaining notes are on the crystal's structure and ground state.", "The magnetic order is undecided, since no order with opposed spins was tried. DFT often gives a metal weak moments that the real one lacks, so this one's may not be real."]}, "run_times": {"this_property": ["r²SCAN+rVV10 single point with band energies, 3 runs (8 atoms, 336 k-points, spin-polarised): from 32 s (bands at 215 k-points) to 47 s (bands at 320 k-points) on 16 vCPUs (Intel Xeon), summing to 1.9 min.", "BoltzTraP2, band interpolation and Boltzmann transport, 2 runs (8 atoms, 5 bands): 2 s (84 irreducible k-points) and 2 s (215 irreducible k-points) on 4 vCPUs (AMD EPYC).", "Together these used 31 vCPU-minutes."]}}